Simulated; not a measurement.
{"formula": "Na2BeTe2", "space_group": "Ibam", "property": "orbital make-up of the electronic states", "method": {"name": "r²SCAN+rVV10, with Löwdin's projections of the states", "program": "our DFT code", "known_error": "In our tests on 61 crystals, our DFT code and VASP agreed within 0.05 eV on a centre and 1 point on a share nine times in ten, but another choice of orbitals often changes a share by 10 to 60% of itself, and typically moves a centre by 0.1 eV, or by 0.3 for an early metal's d and 0.7 for a metal's p."}, "notes": ["Our DFT code projects the states on free atoms' orbitals, made orthogonal by Löwdin's method, and our own script averages over energy, so counts and shares are approximate.", "A shell's centre is the mean energy of the middle 80% of its filled states, over all its element's atoms, and its marks are the means around their 10% and 90% points. Its count includes its share of the bonds, so a formally empty shell has one too.", "Energies are from the valence-band top, and states are counted down to −17 eV. A shell may have gaps between its marks, so its centre is a mean and needn't be a level. Weight in a distant band can pull a mark far out, and the centre too.", "The shares of the highest filled and the lowest empty state are means over any states that are degenerate with them. Those within 0.3 eV can differ, since a flatter band nearby can outweigh that state.", "These states are calculated without spin–orbit coupling, which would split Te 5p.", "The remaining notes are on the crystal's structure and ground state.", "The gap in r²SCAN+rVV10 is typically 20 to 30% too narrow, by our tests.", "With spin–orbit coupling a gap in r²SCAN+rVV10 is usually too narrow, so it needn't be nearer the real one than the gap without."], "caution": "Some of these results are doubtful; see the notes after them.", "values": {"filled_shells": {"Te 5s": {"electrons_per_atom": 1.6, "centre_eV": -10.2, "lower_mark_eV": -11.0, "upper_mark_eV": -7.4}, "Te 5p": {"electrons_per_atom": 4.8, "centre_eV": -1.61, "lower_mark_eV": -3.7, "upper_mark_eV": -0.3}}, "shares_within_0.3_eV_of_the_valence_band_top_percent": {"Te 5p": 96, "the rest": 4}, "shares_within_0.3_eV_of_the_conduction_band_bottom_percent": {"Te 5p": 11, "Te 5s": 3, "the rest": 85}, "shares_of_the_highest_filled_state_percent": {"Te 5p": 98, "the rest": 1}, "shares_of_the_lowest_empty_state_percent": {"Te 5p": 9, "Te 5s": 4, "the rest": 87}}, "structure": {"cell": {"a": 6.564, "b": 12.555, "c": 6.313}, "sites": [["Na", "8j", 0.1814, 0.3617, 0], ["Be", "4a", 0, 0, 0.25], ["Te", "8j", 0.2014, 0.1118, 0]], "relaxed_in": "r²SCAN+rVV10", "starting_structure": "a calculated one, made by putting other elements into a structure from the Materials Project or the Crystallography Open Database and relaxing it with the learned potential PET-OMat"}, "ground_state": {"method": "r²SCAN+rVV10", "program": "our DFT code", "energy_above_hull_meV_per_atom": 14, "magnetic_order": "none"}, "notes_on_the_results": {"notes": ["The rest of the states lies in shells that aren't named, such as most elements' outer s, or in no orbital, as between the atoms. At the conduction-band bottom it is so large that the named shells are a poor description. Most metals' empty p shells aren't projected on, so their neighbours' counts and shares take in part of that weight."]}, "run_times": {"this_property": ["Our DFT code, r²SCAN+rVV10 single point with density of states (10 atoms, 5×5×5 k-mesh, 10×10×10 k-mesh for the density of states): 26 s on 16 vCPUs (Intel Xeon)."]}}